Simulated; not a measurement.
{"formula": "C3BiH9", "space_group": "P-1", "property": "orbital make-up of the electronic states", "method": {"name": "r²SCAN+rVV10, with Löwdin's projections of the states", "program": "our DFT code", "known_error": "In our tests on 61 crystals, our DFT code and VASP agreed within 0.05 eV on a centre and 1 point on a share nine times in ten, but another choice of orbitals often changes a share by 10 to 60% of itself, and typically moves a centre by 0.1 eV, or by 0.3 for an early metal's d and 0.7 for a metal's p."}, "notes": ["Our DFT code projects the states on free atoms' orbitals, made orthogonal by Löwdin's method, and our own script averages over energy, so counts and shares are approximate.", "A shell's centre is the mean energy of the middle 80% of its filled states, over all its element's atoms, and its marks are the means around their 10% and 90% points. Its count includes its share of the bonds, so a formally empty shell has one too.", "Energies are from the valence-band top, and states are counted down to −12 eV, or −17 for C 2p, Bi 6s and Bi 6p. A shell may have gaps between its marks, so its centre is a mean and needn't be a level. Weight in a distant band can pull a mark far out, and the centre too.", "The shares of the highest filled and the lowest empty state are means over any states that are degenerate with them. Those within 0.3 eV can differ, since a flatter band nearby can outweigh that state.", "The rest of the states lies in shells that aren't named, such as most elements' outer s, or in no orbital, as between the atoms.", "These states are calculated without spin–orbit coupling, which would split Bi 6p.", "The remaining notes are on the crystal's structure and ground state.", "In a crystal of molecules, the gap in r²SCAN+rVV10 was typically 35 to 45% narrower than by G₀W₀ in our tests.", "With spin–orbit coupling a gap in r²SCAN+rVV10 is usually too narrow, so it needn't be nearer the real one than the gap without."], "values": {"filled_shells": {"C 2p": {"electrons_per_atom": 3.6, "centre_eV": -3.77, "lower_mark_eV": -5.8, "upper_mark_eV": -1.0}, "Bi 6s": {"electrons_per_atom": 1.7, "centre_eV": -8.77, "lower_mark_eV": -13.0, "upper_mark_eV": -3.3}, "Bi 6p": {"electrons_per_atom": 2.6, "centre_eV": -1.37, "lower_mark_eV": -7.2, "upper_mark_eV": -0.2}, "H 1s": {"electrons_per_atom": 0.7, "centre_eV": -5.65, "lower_mark_eV": -11.8, "upper_mark_eV": -3.4}}, "shares_within_0.3_eV_of_the_valence_band_top_percent": {"Bi 6p": 45, "C 2p": 37, "Bi 6s": 11, "H 1s": 5, "the rest": 2}, "shares_within_0.3_eV_of_the_conduction_band_bottom_percent": {"Bi 6p": 51, "C 2p": 20, "H 1s": 5, "Bi 6s": 1, "the rest": 23}, "shares_of_the_highest_filled_state_percent": {"Bi 6p": 47, "C 2p": 35, "Bi 6s": 13, "H 1s": 4, "the rest": 1}, "shares_of_the_lowest_empty_state_percent": {"Bi 6p": 52, "C 2p": 23, "H 1s": 4, "the rest": 21}}, "structure": {"cell": {"a": 6.01, "b": 6.382, "c": 8.628, "alpha": 101.54, "beta": 96.89, "gamma": 120.5}, "sites": [["C", "2i", 0.0223, 0.3659, 0.1684], ["C", "2i", 0.164, 0.2414, 0.7131], ["C", "2i", 0.4381, 0.7762, 0.6228], ["Bi", "2i", 0.3739, 0.6608, 0.8536], ["H", "2i", -0.0303, 0.8005, 0.402], ["H", "2i", -0.0695, 0.6777, 0.7212], ["H", "2i", 0.0061, 0.2301, 0.0612], ["H", "2i", 0.1779, 0.56, 0.1759], ["H", "2i", 0.0494, 0.128, 0.7868], ["H", "2i", 0.3125, 0.1984, 0.6888], ["H", "2i", 0.2444, 0.6742, 0.5334], ["H", "2i", 0.5302, 0.9813, 0.6496], ["H", "2i", 0.4306, 0.275, 0.4255]], "relaxed_in": "r²SCAN+rVV10", "starting_structure": "a measured one from the Crystallography Open Database"}, "ground_state": {"method": "r²SCAN+rVV10", "program": "our DFT code", "energy_above_hull_meV_per_atom": 170, "magnetic_order": "none"}, "notes_on_the_results": {"notes": ["The remaining notes are on the crystal's structure and ground state.", "Its volume ends 8% smaller than in the measured structure from which it began. The calculation leaves out thermal and zero-point expansion."]}, "run_times": {"this_property": ["Our DFT code, r²SCAN+rVV10 single point with density of states (26 atoms, 75 k-points, 847-point k-mesh for the density of states): 49 s on 16 vCPUs (AMD EPYC)."]}}